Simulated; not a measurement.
{"series": "Guests making the same hops into vacancies of amorphous WSi₂, in which only the guest changes", "guest": "Ir", "host": "amorphous WSi₂", "what": "One Ir atom on a site of W, hopping into a vacancy of that site's element beside it. A real glass needn't diffuse by vacancies, which can close up, above all when it's warm.", "method": "Plane-wave PAW DFT in our DFT code, in neutral cells at the host's own lattice, with a Gaussian smearing of 0.1 eV and no vibrational terms. r²SCAN relaxed the atoms to about 0.025 eV/Å, and ran climbing-image elastic bands to 0.06, at the one k-point (¼, ¼, ¼) and without the program's default test that a top has only one unstable direction. Its energies are single points with a search for lower electronic states, on a shifted 2×2×2 mesh, with a smooth cutoff centred on 570 eV, and are extrapolated to no smearing. PBEsol and RPBE have the same structures, scaled to the host's volume in that functional, with no relaxation or search of their own, so a very low barrier can come out negative. They start from r²SCAN's state, or for a foreign guest from V to Ni afresh, with a moment on it.", "search": "The learned potential PET-MAD-S 1.6 tried 24 random vacancies, each with up to three of its nearest like atoms. 23 stayed open at both ends of a hop with a barrier, and each took its easiest such hop. r²SCAN ran 12 of them for the host's own atom, and these are among those that it confirmed. So they aren't a fair sample of all its sites, and probably favour that atom over a guest. A guest starts from that atom's band. The potential also relaxed three bowed paths for it, and r²SCAN ran the lowest that went another way, if that was about as low. Other neighbours' hops, and the vacancy's way back round the guest, weren't tried.", "definitions": "The substitution energy is that of exchanging a host atom for the guest, with both elements as reservoirs. It and the binding count from any lower state to which the host relaxed once its atom was put back (host_settled_by_eV). A vacancy's formation energy is against its own element too. The binding is positive where the guest makes the vacancy cheaper to form. The barrier is the path's top over its start. The activation over the host's own atom is the guest's barrier, less that atom's on the same hop and less the binding. An element's reference is its crystal, relaxed in each functional: face-centred cubic Ir; body-centred cubic W. A rate is (kT/h) exp(−barrier/kT), with that prefactor assumed, for a guest that is already at the start. It ignores the hop back, and so is no rate of diffusion. Neighbours lie within 0.45 Å of the sum of the two covalent radii. Charges and volumes are Bader's, and are null where the program warned of unstable basins at or beside the guest, and for Be, whose charges proved erratic. Moments are Hirshfeld's, and in a host that is otherwise no magnet a small one on the cell alone may be an artefact. atoms_near lists those within 3.6 Å of the guest, by their x, y and z from it in Å. band is at the one k-point, and gives each image's distance of the guest from its start in Å, and its energy in eV. Of the other bands, an unfinished one was usually stopped as too high, so its top is no saddle, and one to no well ends under 0.05 eV below its top. band's_warnings are the program's own codes. estimated_change_at_a_relaxed_volume_eV comes from the pressures and the bulk modulus, and isn't included in any value.", "lab_check": "This sort of host hasn't been checked. In metallic glasses, changes between guests in the main method's mean activation over the host's own atom missed those in measured activation energies of diffusion by 105% of their size.", "known_errors": "Sites differ, and one guest's barriers in one host scatter by a median 60% of their mean. A missed path leaves a barrier too high. Twice as many bowed paths from another seed moved 48 barriers by a mean of 0.000 eV (0.0% of their mean size). Going from the one k-point to the mesh moved 1309 barriers of voids and vacancies by a mean of 0.05 eV (5% of their mean size), and a 3×3×3 mesh then moved 16 voids' barriers by a mean of 0.02 eV (1% of their mean size). VASP's r²SCAN, on the same structures, differed from 23 barriers by a mean of 0.005 eV (0.5% of their mean size). The test of a top's order left 13 voids' barriers unchanged, 12 of them in metallic glasses. Three more, in trial cells of nitrides, gave no comparison, as the repeat found a lower start. No larger cell was tried.", "the_host": {"cells": "3 periodic cells with no surface, chosen from four or five for a low energy and no strong Bragg peak, though so small a cell can be partly ordered or demixed. Learned potentials quenched them from the melt (NEP89, under 1 GPa, at about 2 and 10 K/ps). The learned PET-MAD-S 1.6 annealed each briefly and kept whichever of 580 or more local disturbances, swaps of unlike atoms among them, lowered it, and r²SCAN relaxed it to about zero stress. Such a glass can still settle further, and a deposited film can be more porous, less pure or crystalline.", "atoms_in_a_cell": {"Si": 72, "W": 36}, "in_r²SCAN_without_spin": {"density_g_cm3": 9.02, "one_cell's_rough_bulk_modulus_GPa": 180, "states_at_the_Fermi_level_per_eV_and_atom": 0.32, "mean_Bader_charges_e": {"Si": -0.1, "W": 0.2}}}, "over_the_hops": {"on_W_sites": {"substitution_energy_eV": {"count": 4, "mean": {"r²SCAN": -0.77, "PBEsol": -0.59, "RPBE": -0.65}, "r²SCAN's_range": [-0.98, -0.67], "r²SCAN's_standard_error": 0.07, "methods'_agreement_beyond_0.05_eV": {"on_each_member's_sign": {"agree": 4, "disagree": 0}, "on_each_pair's_order": {"agree": 3, "disagree": 1, "too_close_to_tell": 2}}}, "binding_to_the_vacancy_eV": {"count": 4, "mean": {"r²SCAN": 0.51, "PBEsol": 0.43, "RPBE": 0.43}, "r²SCAN's_range": [0.06, 0.87], "r²SCAN's_standard_error": 0.17, "methods'_agreement_beyond_0.05_eV": {"on_each_member's_sign": {"agree": 4, "disagree": 0}, "on_each_pair's_order": {"agree": 5, "disagree": 0, "too_close_to_tell": 1}}}, "barrier_eV": {"count": 4, "mean": {"r²SCAN": 1.95, "PBEsol": 1.9, "RPBE": 1.76}, "r²SCAN's_range": [1.22, 2.68], "r²SCAN's_standard_error": 0.3, "methods'_agreement_beyond_0.05_eV": {"on_each_member's_sign": {"agree": 4, "disagree": 0}, "on_each_pair's_order": {"agree": 6, "disagree": 0}}}, "activation_over_the_host's_own_atom_eV": {"count": 4, "mean": {"r²SCAN": -0.92, "PBEsol": -0.88, "RPBE": -0.91}, "r²SCAN's_range": [-1.17], "r²SCAN's_standard_error": 0.15, "methods'_agreement_beyond_0.05_eV": {"on_each_member's_sign": {"agree": 4, "disagree": 0}, "on_each_pair's_order": {"agree": 4, "disagree": 1, "too_close_to_tell": 1}}}}}, "hops": [{"hop": 1, "cell": 1, "between_sites_of": "W", "barrier_eV": {"r²SCAN": 2.68, "PBEsol": 2.44, "RPBE": 2.34}, "end_over_start_eV": {"r²SCAN": 0.94, "PBEsol": 0.82, "RPBE": 0.81}, "substitution_energy_eV": {"r²SCAN": -0.74, "PBEsol": -0.51, "RPBE": -0.57}, "binding_to_the_vacancy_eV": {"r²SCAN": 0.06, "PBEsol": 0.06, "RPBE": 0.08}, "activation_over_the_host's_own_atom_eV": {"PBEsol": -0.49, "RPBE": -0.59}, "barrier_of_the_host's_own_atom_eV": {"r²SCAN": 3.1, "PBEsol": 2.87, "RPBE": 2.85}, "vacancy's_formation_energy_with_no_guest_eV": {"PBEsol": 0.67, "RPBE": 0.39}, "log10_of_the_hop's_rate_per_s": {"100 °C": {"r²SCAN": -23.4, "PBEsol": -20.1, "RPBE": -18.8, "spread": 4.6}, "400 °C": {"r²SCAN": -6.9, "PBEsol": -5.1, "RPBE": -4.4, "spread": 2.5}}, "in_r²SCAN": {"with_no_vacancy": {"distance_from_the_site_Å": 0.3, "neighbours": {"Si": {"count": 8, "shortest_Å": 2.42, "mean_Å": 2.52}, "W": {"count": 2, "shortest_Å": 3.0, "mean_Å": 3.12}}, "charge_e": -1.68, "volume_Å³": 20.8, "moment_μB": 0.0}, "at_the_start": {"neighbours": {"Si": {"count": 8, "shortest_Å": 2.45, "mean_Å": 2.52}, "W": {"count": 1, "shortest_Å": 3.27, "mean_Å": 3.27}}, "charge_e": -1.65, "volume_Å³": 21.9, "moment_μB": 0.0}, "at_the_top": {"neighbours": {"Si": {"count": 6, "shortest_Å": 2.29, "mean_Å": 2.5}}, "charge_e": -1.68, "volume_Å³": 22.6, "moment_μB": 0.0, "atoms_near": "Si -0.04 -0.38 2.26; Si 1.45 1.62 0.87; Si -1.33 -1.34 -1.53; Si -2.20 0.31 1.06; Si 1.68 1.05 -1.83; Si 2.42 -1.12 0.86; Si -1.63 2.48 0.20; Si -0.16 2.57 -1.63; Si 1.03 -2.88 -0.50; Si -1.40 0.85 -2.87"}, "moving_most_across_the_top": "the guest", "at_the_end": {"neighbours": {"Si": {"count": 7, "shortest_Å": 2.33, "mean_Å": 2.54}, "W": {"count": 2, "shortest_Å": 3.02, "mean_Å": 3.16}}, "charge_e": -1.75, "volume_Å³": 22.5, "moment_μB": 0.0}, "jump_Å": 2.87, "neighbours_left_behind": 7, "other_atoms_that_moved_over_1_Å": ["Si 1.2", "Si 1.1"], "band": [[0.0, 0.0], [0.0, -0.04], [0.1, 0.01], [0.0, 0.44], [0.0, 0.73], [0.2, 1.27], [1.1, 2.7], [1.9, 1.77], [2.3, 1.7], [2.9, 1.59], [2.9, 0.95]], "band's_warnings": ["neb_end_point"], "moved_with_spin": false, "rise_in_the_cell's_pressure_from_start_to_top_GPa": 0.13, "estimated_change_at_a_relaxed_volume_eV": {"barrier": 0.0}}}, {"hop": 2, "cell": 1, "between_sites_of": "W", "barrier_eV": {"r²SCAN": 1.82, "PBEsol": 1.88, "RPBE": 1.69}, "end_over_start_eV": {"r²SCAN": -0.47, "PBEsol": -0.36, "RPBE": -0.33}, "substitution_energy_eV": {"r²SCAN": -0.67, "PBEsol": -0.6, "RPBE": -0.63}, "binding_to_the_vacancy_eV": {"r²SCAN": 0.67, "PBEsol": 0.4, "RPBE": 0.45}, "activation_over_the_host's_own_atom_eV": {"r²SCAN": -1.17, "PBEsol": -0.95, "RPBE": -0.99}, "barrier_of_the_host's_own_atom_eV": {"r²SCAN": 2.33, "PBEsol": 2.43, "RPBE": 2.23}, "vacancy's_formation_energy_with_no_guest_eV": {"r²SCAN": 2.34, "PBEsol": 2.19, "RPBE": 1.98}, "log10_of_the_hop's_rate_per_s": {"100 °C": {"r²SCAN": -11.8, "PBEsol": -12.5, "RPBE": -10.0, "spread": 2.5}, "400 °C": {"r²SCAN": -0.5, "PBEsol": -0.9, "RPBE": 0.5, "spread": 1.4}}, "in_r²SCAN": {"with_no_vacancy": {"distance_from_the_site_Å": 0.1, "neighbours": {"Si": {"count": 7, "shortest_Å": 2.38, "mean_Å": 2.58}, "W": {"count": 5, "shortest_Å": 2.76, "mean_Å": 2.95}}, "charge_e": -1.58, "volume_Å³": 19.2, "moment_μB": 0.0}, "at_the_start": {"neighbours": {"Si": {"count": 6, "shortest_Å": 2.37, "mean_Å": 2.52}, "W": {"count": 4, "shortest_Å": 2.95, "mean_Å": 2.99}}, "charge_e": -1.64, "volume_Å³": 21.1, "moment_μB": 0.0}, "at_the_top": {"neighbours": {"Si": {"count": 5, "shortest_Å": 2.27, "mean_Å": 2.37}, "W": {"count": 3, "shortest_Å": 2.82, "mean_Å": 3.1}}, "charge_e": -1.9, "volume_Å³": 23.5, "moment_μB": 0.0, "atoms_near": "Si 0.51 -0.05 2.21; Si -2.35 0.23 0.11; Si -1.03 0.90 -1.95; Si 1.70 0.10 -1.67; Si 0.05 -2.36 0.67; W 2.76 0.04 0.59; W -1.65 1.78 2.01; W 1.26 2.40 1.91; Si 2.43 -2.52 0.16; Si -2.65 -1.41 -1.85"}, "moving_most_across_the_top": "the guest", "at_the_end": {"neighbours": {"Si": {"count": 8, "shortest_Å": 2.48, "mean_Å": 2.56}, "W": {"count": 1, "shortest_Å": 3.24, "mean_Å": 3.24}}, "charge_e": -1.4, "volume_Å³": 20.7, "moment_μB": 0.0}, "jump_Å": 2.43, "neighbours_left_behind": 5, "other_atoms_that_moved_over_1_Å": [], "band": [[0.0, 0.0], [0.0, 0.25], [0.2, 1.23], [0.1, 1.06], [0.1, 0.03], [0.2, 0.97], [0.7, 1.6], [1.3, 1.9], [1.8], [2.2, -0.05], [2.4, -0.47]], "moved_with_spin": false, "rise_in_the_cell's_pressure_from_start_to_top_GPa": 0.58, "estimated_change_at_a_relaxed_volume_eV": {"barrier": 0.01}}}, {"hop": 3, "cell": 2, "between_sites_of": "W", "barrier_eV": {"r²SCAN": 1.22, "PBEsol": 1.28, "RPBE": 1.17}, "end_over_start_eV": {"r²SCAN": -0.11, "PBEsol": -0.19, "RPBE": -0.21}, "substitution_energy_eV": {"r²SCAN": -0.7, "PBEsol": -0.49, "RPBE": -0.58}, "binding_to_the_vacancy_eV": {"r²SCAN": 0.87, "PBEsol": 0.85, "RPBE": 0.79}, "activation_over_the_host's_own_atom_eV": {"r²SCAN": -1.07, "PBEsol": -1.18, "RPBE": -1.08}, "barrier_of_the_host's_own_atom_eV": {"r²SCAN": 1.42, "PBEsol": 1.6, "RPBE": 1.46}, "vacancy's_formation_energy_with_no_guest_eV": {"PBEsol": 1.51, "RPBE": 1.26}, "log10_of_the_hop's_rate_per_s": {"100 °C": {"r²SCAN": -3.6, "PBEsol": -4.3, "RPBE": -3.0, "spread": 1.3}, "400 °C": {"r²SCAN": 4.0, "PBEsol": 3.6, "RPBE": 4.4, "spread": 0.8}}, "in_r²SCAN": {"with_no_vacancy": {"distance_from_the_site_Å": 0.5, "neighbours": {"Si": {"count": 6, "shortest_Å": 2.47, "mean_Å": 2.51}, "W": {"count": 4, "shortest_Å": 2.67, "mean_Å": 2.98}}, "charge_e": -1.38, "volume_Å³": 20.1, "moment_μB": 0.0}, "at_the_start": {"neighbours": {"Si": {"count": 6, "shortest_Å": 2.34, "mean_Å": 2.47}, "W": {"count": 4, "shortest_Å": 2.95, "mean_Å": 3.13}}, "charge_e": -1.55, "volume_Å³": 21.9, "moment_μB": 0.0, "atoms_near": "Si 0.75 -0.18 -2.21; Si -0.39 -2.26 0.64; Si -2.34 0.63 -0.53; Si 2.43 0.13 0.56; Si -0.10 -0.01 2.53; Si -0.69 2.43 0.39; W -2.39 -0.63 1.60; W 1.36 2.07 1.70; W -2.24 -1.98 -1.17; W -1.69 -0.09 -2.91"}, "at_the_top": {"neighbours": {"Si": {"count": 7, "shortest_Å": 2.36, "mean_Å": 2.5}, "W": {"count": 1, "shortest_Å": 3.38, "mean_Å": 3.38}}, "charge_e": -1.74, "volume_Å³": 21.9, "moment_μB": 0.0, "atoms_near": "Si -0.11 1.45 -1.85; Si -1.71 -0.95 1.43; Si 1.48 1.67 1.01; Si 2.31 -0.37 -0.79; Si 1.22 -2.13 0.57; Si -1.25 -2.14 -0.78; Si -0.85 1.38 2.14; Si 0.33 -1.06 2.81; Si 0.88 -1.86 -2.33; W -3.28 -0.50 -0.61"}, "moving_most_across_the_top": "the guest", "at_the_end": {"neighbours": {"Si": {"count": 8, "shortest_Å": 2.44, "mean_Å": 2.54}, "W": {"count": 3, "shortest_Å": 3.01, "mean_Å": 3.21}}, "charge_e": -1.86, "volume_Å³": 21.6, "moment_μB": 0.0}, "jump_Å": 2.59, "neighbours_left_behind": 5, "other_atoms_that_moved_over_1_Å": [], "band": [[0.0, 0.0], [0.6, 0.27], [1.2, 0.45], [1.7, 1.18], [2.4, 0.28], [2.5, 0.17], [2.4, 0.15], [2.1, 0.88], [1.9], [2.5, 0.24], [2.6, -0.13]], "other_bands'_tops_eV": ["1.88"], "moved_with_spin": false, "rise_in_the_cell's_pressure_from_start_to_top_GPa": 0.3, "estimated_change_at_a_relaxed_volume_eV": {"barrier": 0.01}}}, {"hop": 4, "cell": 3, "between_sites_of": "W", "barrier_eV": {"r²SCAN": 2.05, "PBEsol": 2.0, "RPBE": 1.84}, "end_over_start_eV": {"r²SCAN": 1.09, "PBEsol": 1.14, "RPBE": 1.01}, "substitution_energy_eV": {"r²SCAN": -0.98, "PBEsol": -0.74, "RPBE": -0.82}, "binding_to_the_vacancy_eV": {"r²SCAN": 0.45, "PBEsol": 0.42, "RPBE": 0.41}, "activation_over_the_host's_own_atom_eV": {"r²SCAN": -0.96, "PBEsol": -0.89, "RPBE": -0.98}, "barrier_of_the_host's_own_atom_eV": {"r²SCAN": 2.56, "PBEsol": 2.48, "RPBE": 2.4}, "vacancy's_formation_energy_with_no_guest_eV": {"r²SCAN": 1.39, "PBEsol": 1.53, "RPBE": 1.28}, "log10_of_the_hop's_rate_per_s": {"100 °C": {"r²SCAN": -14.8, "PBEsol": -14.1, "RPBE": -11.9, "spread": 2.9}, "400 °C": {"r²SCAN": -2.2, "PBEsol": -1.8, "RPBE": -0.6, "spread": 1.6}}, "in_r²SCAN": {"with_no_vacancy": {"distance_from_the_site_Å": 0.2, "neighbours": {"Si": {"count": 7, "shortest_Å": 2.32, "mean_Å": 2.49}, "W": {"count": 3, "shortest_Å": 3.08, "mean_Å": 3.14}}, "charge_e": -1.83, "volume_Å³": 20.7, "moment_μB": 0.0}, "at_the_start": {"neighbours": {"Si": {"count": 8, "shortest_Å": 2.29, "mean_Å": 2.53}, "W": {"count": 2, "shortest_Å": 3.03, "mean_Å": 3.1}}, "charge_e": -1.89, "volume_Å³": 21.2, "moment_μB": 0.0, "atoms_near": "Si 1.90 -0.91 0.90; Si 0.51 0.87 2.19; Si -0.40 -2.31 -0.66; Si -2.12 0.83 -0.86; Si 0.99 -0.38 -2.22; Si 1.02 1.90 -1.25; Si -0.92 -1.99 1.70; Si -2.56 0.31 1.40; W -1.48 -0.95 -2.46; W 2.73 1.47 0.60; Si -1.22 3.05 -0.75"}, "at_the_top": {"neighbours": {"Si": {"count": 6, "shortest_Å": 2.26, "mean_Å": 2.45}, "W": {"count": 2, "shortest_Å": 3.12, "mean_Å": 3.2}}, "charge_e": -2.05, "volume_Å³": 23.3, "moment_μB": 0.0, "atoms_near": "Si 1.90 -0.69 1.01; Si -1.82 -1.33 0.55; Si -0.29 1.51 -1.79; Si -1.15 -1.06 -1.79; Si -0.40 -0.54 2.53; Si 1.70 1.58 1.52; Si 2.12 0.14 -2.25; W 1.93 2.29 -0.87; Si -2.46 0.88 1.73; W -3.13 0.31 -0.91; Si -0.32 3.50 -0.34; Si -0.52 1.81 3.04"}, "moving_most_across_the_top": "the guest", "at_the_end": {"neighbours": {"Si": {"count": 7, "shortest_Å": 2.31, "mean_Å": 2.48}, "W": {"count": 1, "shortest_Å": 3.28, "mean_Å": 3.28}}, "charge_e": null, "moment_μB": 0.0}, "jump_Å": 3.39, "neighbours_left_behind": 8, "other_atoms_that_moved_over_1_Å": [], "band": [[0.0, 0.0], [0.8, 1.08], [1.7, 1.53], [1.7, 1.04], [1.7, 1.63], [1.7, 0.99], [1.7, 1.57], [1.7, 1.45], [2.1, 1.96], [3.1, 1.29], [3.4, 1.04]], "other_bands'_tops_eV": ["2.16 (unfinished)"], "moved_with_spin": false, "rise_in_the_cell's_pressure_from_start_to_top_GPa": 0.75, "estimated_change_at_a_relaxed_volume_eV": {"barrier": 0.01}}}], "run_times": ["r²SCAN relaxations and elastic bands in our DFT code, for a hop into a vacancy, 4 runs (107 atoms): 31 to 55 s each on one H200.", "searches for lower electronic states, and single points in r²SCAN, PBEsol and RPBE, in our DFT code, 11 runs (107 to 108 atoms): 476 to 2,131 s each on 16 vCPUs (AMD EPYC, Intel Xeon).", "a search for paths on the learned potential PET-MAD-S 1.6, 4 runs (107 atoms): 776 to 797 s each on 4 vCPUs (AMD EPYC).", "r²SCAN relaxations and elastic bands in our DFT code, for a hop into a vacancy, 4 runs (107 atoms): 601 to 1,328 s each on 16 vCPUs (AMD EPYC).", "searches for lower electronic states, and single points in r²SCAN, PBEsol and RPBE, in our DFT code, 4 runs (107 atoms): 71 to 80 s each on one H200.", "r²SCAN relaxations in our DFT code, of a guest on the host's site, 4 runs (108 atoms): 99 to 169 s each on 8 vCPUs (AMD EPYC).", "r²SCAN relaxation of an element's crystal in our DFT code, 2 runs (1 atoms): 9 to 20 s each on 8 vCPUs (AMD EPYC).", "PBEsol relaxation of an element's crystal in our DFT code, 2 runs (1 atoms): 7 to 20 s each on 8 vCPUs (AMD EPYC).", "RPBE relaxation of an element's crystal in our DFT code, 2 runs (1 atoms): 7 to 13 s each on 8 vCPUs (AMD EPYC)."]}